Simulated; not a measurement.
{"property": "capture of carriers at a defect's level", "host": "monoclinic HfO₂", "formula": "HfO2", "space_group": "P2_1/c", "defect": "Ca on a site of Hf next to an interstitial Cu", "symbol": "Ca_Hf–Cu_i", "level": "(-2/-3)", "series": ["Capture at the levels of Ca_Hf–Cu_i in monoclinic HfO₂", "Capture at the (-2/-3) level of Ca_Hf in monoclinic HfO₂, alone and with a neighbouring defect", "Capture at the (-2/-3) level of Cu_i in monoclinic HfO₂, alone and with a neighbouring defect"], "method": "Every value is calculated by DFT, and not measured, in our plane-wave PAW DFT code. Each is under its method's name: the screened hybrid HSE06; DD-r²SCAN, which is r²SCAN with a share of 1/ε∞ = 0.22 of unscreened exact exchange; the middle-range hybrid HISS; or plain r²SCAN, whose gap is too narrow. The cell has 144 sites, on r²SCAN's lattice, with one mean-value k-point and smooth cutoffs centred on 510 eV (HSE06 and HISS) and 540 eV (DD-r²SCAN and r²SCAN). Each charge's start came from a search of many sites, shapes and spins in r²SCAN and HSE06, on an earlier build. HSE06 relaxed those starts. To find two states that a downhill path joins, one charge's structure is then given the other charge and relaxed. Each method relaxed both states at those spins, and followed each along the line through the minima, with closed shells kept unpolarised. Lower electronic states were searched for at both minima's structures, and not at the other points. The points take a looser SCF tolerance than the default, which moved a test's energy by under 0.2 meV. Where the carrier leaves its orbital on the defect, the difference of the two curves is extended as a straight line. Levels have Kumagai and Oba's correction (Phys. Rev. B 89, 195205), and count from that method's own band edges. The ions beyond the cell are added, as a second vibration that a point charge displaces, to the relaxation energies, Huang–Rhys factors, light, barriers and cross-sections. Cross-sections follow Alkauskas, Yan and Van de Walle (Phys. Rev. B 90, 075202), on each method's anharmonic curves. All take HSE06's electron–phonon coupling with the bands within 26 meV of the edge, uncorrected for the cell's charge, and a point charge's Sommerfeld factor at HSE06's harmonic mean mass. That analysis is by our own code. There is no spin–orbit coupling, dispersion term, vibrational entropy or narrowing of the gap by vibrations.", "lab_check": {"result": "This kind missed most of the marks that were set before it was compared with measurements. Only its levels passed. The figures are HSE06's, mostly for Si, Ge and GaN, and no gate oxide or silicon nitride was checked.", "levels": "Passed in HSE06 and DD-r²SCAN, and missed in the other two. 55 of 57 were found, and missed by 0.13 eV on average (10% of the gap), and by up to 0.67. DD-r²SCAN's missed by 0.13, HISS's by 0.18 and r²SCAN's by 0.28. Differences within a host missed by 0.14 eV, which is 90% of their mean size, though those over 0.2 eV had the right sign in 93% of pairs. The only three in oxides (Ga₂O₃ and ZnO) were all about 0.4 eV too shallow (34 to 71% of their depth). HSE06's gaps of GaN and AlN are 8% too narrow, and the other hybrids' 5 to 16% too wide. Oxides' gaps may be further off.", "relaxation_energies": "Missed. 20 were too large by 0.17 eV on average (53% of the measured mean), as an offset and not a factor, and the other hybrids' were larger still. In GaN about 0.07 eV of that comes from how the measured ones are defined. Changes within a host were good to 28%, and those over 0.1 eV had the right sign in 96% of pairs. Ten phonon energies were 37% too low, largely as they leave out the ions beyond the cell.", "light": "Missed. All 16 energies were too low, by 0.45 eV on average (17%; DD-r²SCAN's missed by 12% and HISS's by 11%) and by up to 1.3 in ZnO, though changes over 0.2 eV within a host all had the right sign. Ten widths in GaN were within 11% on average, but their order was unreliable.", "cross_sections": "Missed badly. 30 of 44 got a value. The 16 that release under three times their relaxation energy were off by a median factor of 10, and by up to 10⁵. The other 14 were off by a median factor of about 6,000, and by up to 10¹⁰ or more, nearly all too low, as were all 7 at attractive centres.", "barriers": "Missed. The cross-sections' own had a value for only 11, which missed by 0.02 eV on average, or as much as their size. Of the 16 classical barriers on the curves, 8 were under 0.1 eV, and the rest were 0.12 to 2.3 eV. So a high barrier or a small cross-section here doesn't show that the real capture is slow."}, "known_error": "A random sample, of 69 levels of 25 defects, was repeated in HSE06 in a cell about twice as large, at one k-point. In gaps over 2 eV the levels moved by 0.3% of the gap on average, the relaxation energies by 1.5% of their mean and the barriers by 5% of theirs. In narrower gaps those were 1.3%, 7% and 27%, the last mostly in a few cases. Cross-sections typically moved under twofold, but at worst by over 10⁵ (in Ge). By the later, fuller set of those repeats, about one in nine distances between the minima, and one in seven Huang–Rhys factors, moved by 10% or more. Searching 26 crossings in all coordinates changed their barriers by about 20% of their mean, and lowered 5 by over 0.1 eV. In a small cell, VASP's HSE06 repeated 172 sums of the two relaxation energies to 0.3% of their mean in the wider gaps, and to 0.5% in the narrower. In one more it ended in another electronic state, and was 55% higher. A barrier that rests on an extended curve is rough. Searching 61 defects again, with three times the random moves, found a lower state at 7 of their 183 stable charges (4%).", "definitions": "Q is the mass-weighted distance along the straight line from the higher charge's minimum (x = 0) to the lower's (x = 1). A charge's relaxation energy is its energy at the other's structure above its own minimum. Its phonon energy is from the cell's curvature along Q about that minimum, and its Huang–Rhys factor counts the phonons in its relaxation. A barrier on the curves is the least classical energy at which the two states meet, with the carrier at its band's edge. Tunnelling or a crossing off the line can make a real activation energy far lower, and a repulsive centre's field adds to it. Marcus's is (released − λ)²/4λ, for the mean relaxation energy λ, where the two are within twofold. A capture is inverted if it releases more than the final charge's relaxation energy. Light's energies are vertical ones, between the level and that band's edge. They're given where they lie in the gap and both charges keep the carrier on the defect, and don't show that it glows. A width is at half height, for a Gaussian. It takes one vibration along the line for all those in the cell, and so is narrower than they would give wherever soft and stiff ones both take part. A cross-section is for direct capture by many phonons alone, into one final structure, and is the coefficient over √(3kT/m), with the density-of-states mass. It leaves out capture through excited or hydrogen-like states, other vibrations, Auger capture and light, so a real one can be far larger. The carrier is taken to be in its band, though many oxides trap holes by themselves. A host's atom between the sites, with an empty site beside it, has sometimes just swung aside by about 1 Å, with its bonds whole. A small v is a vacancy.", "notes_with_values_in_HSE06_unless_they_name_another_method": ["In this host HSE06 traps a hole with no defect, about 0.11 eV from its band's edge. So a defect binds one only by as much as its level is deeper than that.", "Some of these results are doubtful; see the notes after them."], "band_gap_eV": {"HSE06": 5.72, "DD-r²SCAN": 6.58, "HISS": 6.58, "r²SCAN": 4.59}, "level_above_valence_band_eV": {"HSE06": 5.08, "DD-r²SCAN": 5.61, "HISS": 5.84, "r²SCAN": 4.24}, "distance_between_the_minima_u½Å": {"HSE06": 2.47, "DD-r²SCAN": 2.49, "HISS": 2.51, "r²SCAN": 2.45}, "longest_move_of_an_atom_Å": {"HSE06": 0.18, "DD-r²SCAN": 0.18, "HISS": 0.17, "r²SCAN": 0.18}, "part_of_each_relaxation_energy_from_ions_beyond_the_cell_eV": 0.28, "states": [{"charge": -2, "net_spin_μB": 1, "structure_in_HSE06": "One Ca lies on a 7-fold site of Hf, with 7 O at 2.25 to 2.37 Å and 1 Cu at 2.59 Å. One Cu lies between the sites, with 4 O at 1.95 to 2.38 Å, 1 Ca at 2.59 Å and 3 Hf at 2.61 to 2.75 Å. Those two atoms are 2.59 Å apart.", "relaxation_energy_eV": {"HSE06": 1.01, "DD-r²SCAN": 1.05, "HISS": 1.08, "r²SCAN": 0.95}, "phonon_energy_meV": {"HSE06": 31, "DD-r²SCAN": 31, "HISS": 32, "r²SCAN": 30}, "Huang_Rhys_factor": {"HSE06": 27.0, "DD-r²SCAN": 28.0, "HISS": 29.0, "r²SCAN": 26.0}}, {"charge": -3, "net_spin_μB": 0, "structure_in_HSE06": "One Ca lies on a 7-fold site of Hf, with 7 O at 2.26 to 2.38 Å and 1 Cu at 2.57 Å. One Cu lies between the sites, with 4 O at 1.96 to 2.43 Å, 1 Ca at 2.57 Å and 4 Hf at 2.57 to 2.82 Å. Those two atoms are 2.57 Å apart.", "relaxation_energy_eV": {"HSE06": 0.94, "DD-r²SCAN": 0.99, "HISS": 1.02, "r²SCAN": 0.84}, "phonon_energy_meV": {"HSE06": 32, "DD-r²SCAN": 32, "HISS": 33, "r²SCAN": 30}, "Huang_Rhys_factor": {"HSE06": 24.0, "DD-r²SCAN": 25.0, "HISS": 26.0, "r²SCAN": 22.0}}], "electron_capture": {"reaction": "Ca_Hf–Cu_i(-2) + e⁻ → Ca_Hf–Cu_i(-3)", "centre": "repulsive", "energy_released_eV": {"HSE06": 0.64, "DD-r²SCAN": 0.97, "HISS": 0.74, "r²SCAN": 0.35}, "barrier_on_the_curves_eV": {"HSE06": 0.03, "DD-r²SCAN": 0.0, "HISS": 0.02, "r²SCAN": 0.09}, "Marcus's_barrier_eV": {"HSE06": 0.03, "DD-r²SCAN": 0.0, "HISS": 0.02, "r²SCAN": 0.08}, "absorbed_light_that_frees_the_carrier_eV": {"HSE06": 1.65, "DD-r²SCAN": 2.01, "HISS": 1.82, "r²SCAN": 1.3}, "direct_multiphonon_cross_section_at_300_K_cm²": {"HSE06": 1.1e-18, "DD-r²SCAN": 3.1e-18, "HISS": 1.3e-18, "r²SCAN": 1.2e-19}, "its_range_among_the_hybrids_in_decades": 0.4, "in_HSE06": {"coupling_eV_per_u½Å": 0.033, "coupling_taken_at": "Ca_Hf–Cu_i(-3)", "Sommerfeld_factor_at_300_K": 0.00016, "coefficient_at_300_K_cm³_per_s": 9.9e-12, "cross_section_cm²": {"150 K": 7e-20, "450 K": 3.6e-18}, "its_activation_energy_near_300_K_eV": 0.09}}, "hole_capture": {"reaction": "Ca_Hf–Cu_i(-3) + h⁺ → Ca_Hf–Cu_i(-2)", "centre": "attractive", "energy_released_eV": {"HSE06": 5.08, "DD-r²SCAN": 5.61, "HISS": 5.84, "r²SCAN": 4.24}, "barrier_on_the_curves_eV": {"HSE06": "over 2.5", "DD-r²SCAN": "over 2.5", "HISS": "over 2.5", "r²SCAN": "over 2.5"}, "Marcus's_barrier_eV": {"HSE06": "over 2.5", "DD-r²SCAN": "over 2.5", "HISS": "over 2.5", "r²SCAN": "over 2.5"}, "emitted_light_eV": {"HSE06": 4.07, "DD-r²SCAN": 4.57, "HISS": 4.76, "r²SCAN": 3.29}, "its_width_at_0_K_eV": {"HSE06": 0.51, "DD-r²SCAN": 0.52, "HISS": 0.53, "r²SCAN": 0.5}, "doubts_on_the_cross_section": "In HSE06 the capture releases over three times its relaxation energy, where one vibration gives far too little, and other routes usually take over. An attractive centre often captures much faster through its hydrogen-like states.", "direct_multiphonon_cross_section_at_300_K_cm²": {"HSE06": "under 1e-24", "DD-r²SCAN": "under 1e-24", "HISS": "under 1e-24", "r²SCAN": "under 1e-24"}, "in_HSE06": {"coupling_eV_per_u½Å": 0.0081, "coupling_taken_at": "Ca_Hf–Cu_i(-2)", "Sommerfeld_factor_at_300_K": 45.0}}, "agreement_between_methods": {"the_level_lies": {"in the gap's upper half": "HSE06, DD-r²SCAN, HISS and r²SCAN"}, "the_lower_barrier_on_the_curves_is": {"the electron's": "HSE06, DD-r²SCAN, HISS and r²SCAN"}, "the_electron's_capture_is": {"not inverted": "HSE06, DD-r²SCAN, HISS and r²SCAN"}, "the_hole's_capture_is": {"inverted": "HSE06, DD-r²SCAN, HISS and r²SCAN"}, "range_of_λ_among_the_hybrids_as_percent_of_its_mean": 7}, "atoms_in_HSE06": {"orbital_that_takes_the_carrier": "By Löwdin's projections at x = 0.5 and one k-point, which can make like atoms differ, it has 21% on Hf1 (mostly d), 18% on Cu1 (mostly s), 16% on Hf2 (mostly d), 11% on Hf3 (mostly d) and 7% on O2 (mostly p), and 4% on the half of the atoms that is furthest from the defect.", "bonds_and_near_distances_that_change_most_Å_from_-2_to_-3": ["O6–Cu1 2.297 → 2.431", "O2–Cu1 1.950 → 2.068", "Hf2–Cu1 2.680 → 2.569", "Hf3–Cu1 2.895 → 2.815", "Hf2–O12 2.174 → 2.250", "O11–Hf1 2.145 → 2.205"], "columns": "atom | place at x = 0, in Å from the defect's middle | move to x = 1, in Å | moments at x = 0 and 1, in μB | Bader charges likewise", "nearest_atoms": ["Ca1 | -1.23 0.04 0.40 | 0.01 0.02 0.00 | 0.00 0.00 | 1.55 1.55", "Cu1 | 1.23 -0.04 -0.40 | 0.00 0.03 0.05 | 0.21 0.00 | 0.30 -0.07", "O1 | 0.14 -1.65 -0.39 | 0.00 0.02 0.01 | 0.01 0.00 | -1.34 -1.34", "O2 | 0.58 1.34 0.82 | -0.08 0.11 0.11 | 0.07 0.00 | -1.32 -1.33", "O3 | -2.78 -1.23 1.43 | 0.01 0.00 0.00 | 0.00 0.00 | -1.41 -1.41", "O4 | -1.78 1.56 -1.19 | 0.00 0.01 -0.01 | 0.00 0.00 | -1.41 -1.41", "O5 | -2.29 1.65 1.61 | -0.02 0.00 0.01 | 0.00 0.00 | -1.39 -1.39", "O6 | 3.01 -1.13 -1.35 | 0.06 -0.08 -0.03 | 0.07 0.00 | -1.40 -1.40", "O7 | -0.28 -0.69 2.36 | 0.00 0.00 0.00 | 0.00 0.00 | -1.35 -1.35", "O8 | -2.26 -1.13 -1.39 | 0.00 0.01 0.00 | 0.00 0.00 | -1.41 -1.41", "O9 | 2.48 -1.16 1.29 | -0.01 -0.02 0.03 | 0.01 0.00 | -1.42 -1.42", "Hf1 | 2.31 0.43 -2.73 | -0.01 -0.01 0.08 | 0.20 0.00 | 2.61 2.55", "Hf2 | 1.88 2.56 -0.16 | -0.02 -0.07 -0.03 | 0.12 0.00 | 2.65 2.55", "O10 | 1.16 2.05 -2.11 | 0.03 0.06 -0.06 | 0.04 0.00 | -1.37 -1.36", "Hf3 | 4.04 0.01 0.30 | -0.06 0.01 -0.03 | 0.07 0.00 | 2.72 2.66", "O11 | 1.55 1.06 -4.63 | 0.00 -0.01 0.01 | 0.00 0.00 | -1.36 -1.36", "O12 | 2.51 4.04 1.29 | 0.01 -0.01 0.01 | 0.00 0.00 | -1.41 -1.41"]}, "curves_in_HSE06": {"columns": "x | Q in u½Å | the cell's energy in eV above its own minimum, of Ca_Hf–Cu_i(-2) | of Ca_Hf–Cu_i(-3). Brackets mark a point that the curve leaves out, as one charge's electrons are changing their state there or before it, and a dash one that wasn't obtained.", "points": ["-3.16 | -7.81 | (4.966) | –", "-1.60 | -3.95 | (1.080) | –", "-0.96 | -2.36 | 0.561 | (1.737)", "-0.44 | -1.09 | 0.132 | (1.213)", "0.00 | 0.00 | 0.000 | 0.657", "0.25 | 0.62 | 0.044 | 0.385", "0.50 | 1.24 | 0.179 | 0.176", "0.75 | 1.85 | 0.408 | 0.045", "1.00 | 2.47 | 0.731 | 0.000", "1.44 | 3.56 | 1.533 | 0.149", "1.88 | 4.65 | 2.634 | 0.608", "2.33 | 5.75 | 4.056 | 1.405", "2.80 | 6.90 | 5.862 | 2.603"]}, "host_crystal": {"primitive_cell_Å": ["5.1136 0.0000 -0.0068", "0.0000 5.1816 0.0000", "-0.8647 0.0000 5.2237"], "supercell_matrix": [[-1, 2, -1], [1, 2, 1], [2, -1, -1]], "nearest_image_Å": 12.4, "means_over_directions_in_r²SCAN": {"optical_permittivity": 4.55, "static_permittivity": 17.6, "mean_longitudinal_optical_phonon_meV": 83}, "masses_of_one_band_and_valley_in_HSE06": {"electron": {"density_of_states": 1.6, "harmonic_mean": 1.3}, "hole": {"density_of_states": 3.1, "harmonic_mean": 2.7}}}, "notes_on_the_results": {"notes_with_values_in_HSE06_unless_they_name_another_method": ["Ca_Hf–Cu_i(-2) is never the lowest charge (a negative U), by at least 0.12 eV: -1 and -3 are equal at 5.21 eV from the valence band's edge."]}, "run_times": ["HSE06 relaxation and search for lower electronic states in our DFT code, 3 runs (145 atoms): 33 to 48 s each on one H100.", "HSE06 in our DFT code: both charges' relaxations, the points of both curves, and the searches for lower electronic states (145 atoms): 253 s on one H100.", "HSE06 relaxation of the perfect supercell, and band edges in the primitive cell, in our DFT code (144 atoms): 19 s on one H200.", "HSE06 electron–phonon couplings with the band edges in our DFT code (145 atoms): 164 s on one H100.", "DD-r²SCAN in our DFT code: both charges' relaxations, the points of both curves, and the searches for lower electronic states (145 atoms): 397 s on one H100.", "DD-r²SCAN relaxation of the perfect supercell, and band edges in the primitive cell, in our DFT code (144 atoms): 17 s on one H200.", "HISS in our DFT code: both charges' relaxations, the points of both curves, and the searches for lower electronic states (145 atoms): 339 s on one H100.", "HISS relaxation of the perfect supercell, and band edges in the primitive cell, in our DFT code (144 atoms): 49 s on one H200.", "r²SCAN in our DFT code: both charges' relaxations, the points of both curves, and the searches for lower electronic states (145 atoms): 1,346 s on 32 vCPUs (Intel Xeon 6975P-C).", "r²SCAN relaxation of the perfect supercell, and band edges in the primitive cell, in our DFT code (144 atoms): 20 s on 32 vCPUs (AMD EPYC)."]}